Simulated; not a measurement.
{"formula": "TiVMo2O6", "space_group": "R3", "property": "relaxed structure and formation energy", "method": {"name": "r²SCAN+U (U = 1.4 eV on Ti, 1 eV on V and 2.7 eV on Mo)", "program": "our DFT code", "known_error": "On oxides and halides with a U in our tests, it missed measured formation enthalpies by 0.03 eV per atom and volumes by 1% on average. Its competing phases and elements may have used any of our builds. Put on one zero, their energies agreed within 0.13 meV per atom in nine of ten, but about one magnetic run in fifty ended in another state."}, "notes": ["A learned potential took the relaxation's first steps, and DFT finished it. No distortion of lower symmetry was looked for, except any that an order of spins or orbitals brings, so the crystal may be unstable against one.", "The hull is built from a list of measured and predicted phases of these elements, in the same method. Most of those were relaxed by a learned potential and then loosely by DFT, which in a few left the potential's cell as it was.", "The energies of the metals with a U, and of O₂, F₂ and Cl₂, each have a shift that is fitted to measured formation enthalpies.", "A label such as Mo1 counts that element's sites, in the structure's order.", "The formation energy is relative to Ti's fitted energy, V's fitted energy, Mo's fitted energy and O₂'s fitted energy.", "Our list of phases has no other structure of this formula, so none was compared.", "In r²SCAN+U, our DFT code puts Mo₂O₃, of which our lists have no measured sample, 0.2 eV per Mo below a mixture of Mo and MoO₂, with the metal at its fitted energy. VASP, whose U acts on other orbitals, puts it 0.1 eV above. So the energy of a reaction in which trivalent Mo changes its valence is unsure by a few tenths of an eV per Mo, which can bear on the energy above the hull. The U also works against Mo–Mo bonds, and removes the pairs of MoO₂'s measured structure.", "The gap in r²SCAN+U may be too narrow, but a U on Mo or W can also open a gap in a crystal that is really a metal.", "r²SCAN+U can choose the wrong magnetic order, or give one to a crystal that really has none."], "caution": "Some of these results are doubtful; see the notes after them.", "values": {"formation_energy_eV_per_atom": -2.392, "energy_above_hull_meV_per_atom": 30, "band_gap_eV": 1.19, "gap_is_direct": false, "least_direct_gap_eV": 1.32, "density_g_per_cm3": 5.69, "volume_Å3_per_atom": 11.28, "magnetic_order": "ferrimagnetic", "kind_of_order_is_decided_in_this_method": true, "net_moment_μB_per_formula_unit": 3.0, "dimensions_of_bonding": 3, "is_polar": true, "nearest_neighbours_Å": {"Ti–O": 1.91, "V–O": 2.08, "Mo–O": 2.11}, "neighbours": {"Ti": "6 O (3 at 1.91 and 3 at 2.09 Å) [TiO₆ octahedron, angles 80 to 100°]", "V": "6 O (3 at 2.08 and 3 at 2.19 Å) [VO₆ octahedron, angles 82 to 96°]", "Mo1": "6 O (3 at 2.11 and 3 at 2.16 Å) [MoO₆ octahedron, angles 81 to 102°]", "Mo2": "6 O (3 at 2.11 and 3 at 2.15 Å) [MoO₆ octahedron, angles 79 to 98°]", "O1": "1 Ti at 1.91 Å, 2 Mo at 2.15 and 2.16 Å and 1 V at 2.19 Å", "O2": "1 V at 2.08 Å, 1 Ti at 2.09 Å and 2 Mo at 2.11 Å"}, "shortest_distances_of_other_pairs_Å": {"V–Mo": 2.8, "Ti–Mo": 2.84, "Ti–V": 3.8, "Mo–Mo": 3.83}, "lowest_mixture_of_other_formulas": [{"formula": "Mo2O3", "space_group": "R-3c", "share_of_atoms": 0.417, "formation_energy_eV_per_atom": -1.926, "structure_is_by_analogy": true}, {"formula": "TiO2", "space_group": "I4_1/amd", "share_of_atoms": 0.3, "formation_energy_eV_per_atom": -3.301, "structure_is_from": "the Materials Project"}, {"formula": "V2O3", "space_group": "C2/c", "share_of_atoms": 0.25, "formation_energy_eV_per_atom": -2.517, "structure_is_from": "the Materials Project"}, {"formula": "Mo", "share_of_atoms": 0.033}], "energy_above_that_mixture_meV_per_atom": 30}, "structure": {"cell": {"a": 5.219, "c": 14.349}, "sites": [["Ti", "3a", 0, 0, 0], ["V", "3a", 0, 0, 0.4951], ["Mo", "3a", 0, 0, 0.3002], ["Mo", "3a", 0, 0, 0.8021], ["O", "9b", 0.0279, 0.3353, 0.0626], ["O", "9b", 0.0438, 0.6806, 0.5689]], "relaxed_in": "r²SCAN+U (U = 1.4 eV on Ti, 1 eV on V and 2.7 eV on Mo)", "before_relaxation": {"source": "a calculated one from the Alexandria database", "space_group": "R3", "cell": {"a": 5.311, "c": 14.405}, "sites": [["Ti", "3a", 0, 0, 0], ["V", "3a", 0, 0, 0.4982], ["Mo", "3a", 0, 0, 0.2997], ["Mo", "3a", 0, 0, 0.8015], ["O", "9b", 0.0383, 0.3468, 0.0664], ["O", "9b", 0.04, 0.6899, 0.5674]]}}, "notes_on_the_results": {"notes": ["Through its 6 O, Ti shares a face with 1 Mo, edges with 3 Mo, and corners with 6 V and 3 Mo. Through its 6 O, V shares a face with 1 Mo, edges with 3 Mo, and corners with 6 Ti and 3 Mo. Through its 6 O, Mo1 shares a face with 1 V, edges with 3 Ti, and corners with 3 V and 6 Mo (Mo–O–Mo 127 to 130°). Through its 6 O, Mo2 shares a face with 1 Ti, edges with 3 V, and corners with 3 Ti and 6 Mo (Mo–O–Mo 127 to 130°).", "The TiO₂ in the mixture lies 8 meV per atom below its usual form, which is in space group P4_2/mnm (COD 9001681).", "The lowest calculated mixture of competing phases rests on the fitted energy of Mo, with which that metal's compounds are usually off by 0.1 eV for each of its atoms, and seldom by over 0.3. Alloys and other metal-rich compounds of Mo are left out in r²SCAN+U, and one of them might lower the mixture.", "Occupations of the d shells' natural orbitals, out of 1 for each spin, with U = 2.7 eV on Mo and 1.4 eV on Ti and 1 eV on V: Ti, 0.29 × 2, 0.18, 0.17 × 2 in both spins; V, majority 0.94 × 2, 0.88, 0.16 × 2 and minority 0.14 × 2, 0.07, 0.05 × 2; Mo1, majority 0.98 × 2, 0.96, 0.30 × 2 and minority 0.25 × 2, 0.15, 0.10 × 2; Mo2, majority 0.97 × 2, 0.96, 0.30 × 2 and minority 0.25 × 2, 0.14, 0.11 × 2.", "The band gap is indirect, from the zone-boundary point k = (0, 0, 1.5) to the zone-boundary point k = (0, 0.5, 1). Both edges of the gap belong to the minority spin. The least direct gap within one spin lies at the zone-boundary point k = (0.5, 0, 0.5). Here k is in the reciprocal axes of the conventional cell."]}, "run_times": {"relaxation_and_ground_state": ["The learned potential PET-OMat, first guess at the structure, which DFT may not use (10 atoms): 10 s on 4 vCPUs (AMD EPYC).", "Our DFT code, r²SCAN+U single point, 8 runs (10 atoms): from 11 s (196 k-points, light settings) to 30 s (7×7×7 k-mesh, spin-polarised) on 4 vCPUs (AMD EPYC), summing to 2.2 min.", "Our DFT code, r²SCAN+U single point, 15 runs (spin-polarised): from 9 s (20 atoms, 98 k-points, light settings) to 25 s (20 atoms, 100 k-points, light settings) on 16 vCPUs (AMD EPYC), summing to 4.0 min.", "Our DFT code, r²SCAN+U relaxation, 4 runs (spin-polarised): from 10 s (10 atoms, 98 k-points, 7 steps) to 32 s (20 atoms, 48 k-points, 6 steps) on 16 vCPUs (AMD EPYC), summing to 74 s.", "Our DFT code, r²SCAN+U single point with band energies, 3 runs (10 atoms, 392 k-points, spin-polarised): from 13 s (bands at 54 k-points) to 15 s (bands at 93 k-points) on 16 vCPUs (AMD EPYC), summing to 42 s.", "Together these used 1.7 vCPU-hours."]}}